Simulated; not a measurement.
{"formula": "GdSeI", "space_group": "Pmmn", "property": "orbital make-up of the electronic states", "method": {"name": "r²SCAN+rVV10, with Löwdin's projections of the states", "program": "our DFT code", "known_error": "In our tests on 61 crystals, our DFT code and VASP agreed within 0.05 eV on a centre and 1 point on a share nine times in ten, but another choice of orbitals often changes a share by 10 to 60% of itself, and typically moves a centre by 0.1 eV, or by 0.3 for an early metal's d and 0.7 for a metal's p."}, "notes": ["Our DFT code projects the states on free atoms' orbitals, made orthogonal by Löwdin's method, and our own script averages over energy, so counts and shares are approximate.", "A shell's centre is the mean energy of the middle 80% of its filled states, over all its element's atoms, and its marks are the means around their 10% and 90% points. Its count includes its share of the bonds, so a formally empty shell has one too.", "r²SCAN puts Gd's filled 4f states about 3 eV too high, and its empty ones too low.", "Energies are from the valence-band top, and states are counted down to −12 eV, or −17 for Gd 5d, Se 4p and I 5p. A shell may have gaps between its marks, so its centre is a mean and needn't be a level. Weight in a distant band can pull a mark far out, and the centre too.", "The shares of the highest filled and the lowest empty state are means over any states that are degenerate with them. Those within 0.3 eV can differ, since a flatter band nearby can outweigh that state.", "The rest of the states lies in shells that aren't named, such as most elements' outer s, or in no orbital, as between the atoms. Most metals' empty p shells aren't projected on, so their neighbours' counts and shares take in part of that weight.", "The d shell of Gd is wide enough to take in part of the neighbours' states, so its weight in the filled states can be too high.", "These states are calculated without spin–orbit coupling, which would split Gd 4f, I 5p and Se 4p.", "The remaining notes are on the crystal's structure and ground state.", "The gap in r²SCAN+rVV10 is typically 20 to 30% too narrow, by our tests.", "With spin–orbit coupling a gap in r²SCAN+rVV10 is usually too narrow, so it needn't be nearer the real one than the gap without.", "r²SCAN+rVV10 can choose the wrong magnetic order, or give one to a crystal that really has none."], "structure": {"origin_choice": 2, "cell": {"a": 4.282, "b": 5.677, "c": 8.869}, "sites": [["Gd", "2a", 0.25, 0.25, 0.1294], ["Se", "2b", 0.25, 0.75, 0.0891], ["I", "2b", 0.25, 0.75, 0.6245]], "relaxed_in": "r²SCAN+rVV10", "starting_structure": "a calculated one, made by putting other elements into a structure from the Materials Project or the Crystallography Open Database and relaxing it with the learned potential PET-OMat"}, "values": {"filled_shells": {"Gd 5d": {"electrons_per_atom": 1.8, "centre_eV": null, "lower_mark_eV": null, "upper_mark_eV": -0.9}, "Gd 4f": {"electrons_per_atom": 7.1, "centre_eV": -4.4, "lower_mark_eV": -4.4, "upper_mark_eV": -4.4}, "Se 4p": {"electrons_per_atom": 4.6, "centre_eV": -1.61, "lower_mark_eV": -2.9, "upper_mark_eV": -0.5}, "I 5p": {"electrons_per_atom": 5.3, "centre_eV": -1.4, "lower_mark_eV": -2.5, "upper_mark_eV": -0.5}}, "shares_within_0.3_eV_of_the_valence_band_top_percent": {"I 5p": 52, "Se 4p": 40, "Gd 5d": 4, "Gd 4f": 3, "the rest": 1}, "shares_within_0.3_eV_of_the_conduction_band_bottom_percent": {"Gd 4f": 90, "Gd 5d": 7, "I 5p": 1, "the rest": 1}, "shares_of_the_highest_filled_state_percent": {"I 5p": 68, "Se 4p": 26, "Gd 4f": 3, "Gd 5d": 2, "the rest": 1}, "shares_of_the_lowest_empty_state_percent": {"Gd 4f": 55, "Gd 5d": 37, "I 5p": 3, "Se 4p": 2, "the rest": 3}}, "ground_state": {"method": "r²SCAN+rVV10", "program": "our DFT code", "energy_above_hull_meV_per_atom": 7, "magnetic_order": "antiferromagnetic"}, "notes_on_the_results": {"notes": ["Part of Gd 5d lies far down, among the s bands, which pull its lower mark down to −10.6 eV, and can pull its centre too, which comes out at −2.66 eV, so neither is given as a value."]}, "run_times": {"this_property": ["Our DFT code, r²SCAN+rVV10 single point with density of states (12 atoms, 48 k-points, 448-point k-mesh for the density of states, spin-polarised): 2.1 min on 16 vCPUs (Intel Xeon)."]}}